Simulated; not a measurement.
{"film": "Ru", "face": "Ru(0001)", "precursor": "RuOF4", "co_reactants": ["HCOOH"], "about": "A calculated cycle of thermal atomic layer deposition (ALD), in growth on one face of the film itself, so it says nothing of nucleation on another material. Its values are calculated, and use a measurement only where they say so. The precursor and the process may never have been tried, and volatility wasn't calculated. * marks an adsorbed species, (g) a gas and (s) a solid. Formulas show which atoms are joined, and no multiple bonds.", "caveat": "In rev-vdW-DF2's tests of this slab with Cl, CO and an adatom, a finer k-mesh than the energies' moved an energy of adsorption by up to 0.01 eV (0.5%), a wider cell (where the site was the same) by 0.01 eV (0.6%), and more held layers by 0.07 eV (3.3%), where the percentages are of those energies' mean size.", "series": ["Thermal ALD on Ru(0001) with HCOOH, in which the metal's precursor changes", "Thermal ALD on Ru(0001) from RuOF4, in which the co-reactant changes", "Thermal ALD from RuOF4 and HCOOH, in which the film or its face changes"], "conditions": "RuOF4 at 10 Pa for 2 s, then HCOOH at 100 Pa for 10 s, each followed by 5 s in vacuum.", "method": {"slab": "The slab was cut from the crystal at rev-vdW-DF2's lattice (a = 2.711, c = 4.276 Å), and is 6.4 Å thick, with its lowest 50% of atoms held.", "dft": "Plane-wave PAW DFT in our DFT code. Each adsorbed fragment and each step was calculated alone on a slab about 11 to 14 Å wide. Learned potentials proposed poses and paths, and rev-vdW-DF2 gave the structures and the adsorbates' harmonic vibrations. r²SCAN+rVV10, optB88-vdW and RPBE are single points on those. optB88-vdW is close kin to rev-vdW-DF2, so their agreement shows little. RPBE has no dispersion, and can leave a molecule unbound on those structures, which acts as a false barrier to its landing, so its kinetics means little for bulky precursors.", "network": "The steps were listed by rule: the loss of each ligand, the scissions of small fragments, chosen transfers of H and of ligands, and the ways to volatile products. A step outside that list may be faster. A metal complex or silane that any of our cycles doses is taken only in the pose in which it lands, even where a step makes it on the face. Some have a form that is lower by 0.2 to about 2 eV, so such a step can be far too slow. No step here joins C* to C2*, which can matter. ", "rates": "Harmonic transition-state theory, on the adsorbates' own modes less a saddle's lowest, with those under 50 cm⁻¹ raised to that, and ideal gases with their full entropy. There's no tunnelling, and equivalent paths count once. Diffusion and a molecule's landing in its adsorbed state are assumed to have no barrier. An atom joins or leaves a solid, with no barrier, as a bare adatom. On a flat face a lone one usually lies well above the solid, so the last ligand may leave more easily at a real step or island. A metal atom can also do so with one of the face's O, as at a kink, and in a further run with one halogen. Either can give etching, which may or may not be real. Where DFT's layers of a compound film's own elements, or of Al or Zn, gather into islands, atoms also pass straight between those and the solids, which can speed etching as well as growth, though a step's values are a lone adatom's. Other atoms first have to leave theirs.", "simulation": "Our own mean-field rate equations, with 15 sites a nm² and nothing fitted to measurements, ran from the clean face for up to 100 cycles. Residues can go on building up for thousands, so even a growth that isn't marked as still changing may later fall, or stop. By-products never return, one with a metal, Si or B but no C or H leaves no faster than its vapour pressure in that functional allows (where it isn't also a reactant, and the calculated solids and 100 Pa of O2 can make it up; RPBE's is often many powers of ten above the others', and can give false etching), and the face keeps its structure. In a cycle, residues stay on top and block the face, and a solid that their chemical potentials favour is only noted. The precursor was also run by itself, on the steps that all its cycles on this face share, and once more with its metal's carbides, nitrides, oxides and phosphides free to grow and one atomic layer of the film within reach. Any carbon of its own can also become graphite, with no barrier, in a third such run, and in no other. In those three its own O, and its N except on a nitride, are crowded as its other fragments are. No other solid has a surface of its own, so the model can miss the growth of an oxide that ends a real window. The cycles ended sooner only where they repeated exactly, or were very slow to integrate. Any others are marked as still changing if their deposit varied by over 5% plus 0.005 atoms a nm² in the last 30, unless they swing. A swing's mean can depend on the time steps. Bare foreign adatoms that are under 1e-20 a site name no solid, unless the face also holds islands of them, or bare carbon chains. A gas whose solids weren't calculated is assumed to have another halide's vapour pressure: RuF3 takes RhF3's, RuF4 takes RhF4's, RuOF3 takes MoOF3's, RuOF2 takes MoOF2's and RuOF takes MoOF's. In rev-vdW-DF2 at 300 °C, 37 pairs of one metal's like chlorides, bromides and iodides, of which at least one was under 100 Pa, differed by a mean 0.8 powers of ten (6% of the free energy of vaporisation), and Mo's and Rh's fluorides by up to 4.", "crowding": "A fragment's binding weakens as in DFT's layers of it, or of one with the same two or more atoms other than H, and steeply beyond the densest, which a small cell can make too sharp for a large ligand. Any other, and NH3, is raised by the layer's spreading pressure times its van der Waals footprint, and if it's volatile by at most its binding. Any attraction in DFT's layers is left out, unless single atoms gather into islands. A gas with a calculated vapour pressure counts as volatile above 1e-4 Pa, a sharp switch that can itself start or stop the growth. Only this cycle's own layers lend their curves, so another cycle on this face may crowd the same fragment differently. A molecule that may lie on top of the layer takes almost no room, so one that evaporates slowly can pile up past a layer. A metal complex's saddle is raised as its reactants are, and any other by the mean of its two sides. There are no hydrogen bonds between unlike species, so NH3 and H2O are hindered too much. In 5678 of our rev-vdW-DF2 calculations of a fragment or a saddle in a layer of another, made after this rule was chosen, the mean rise was 0.52 eV, and 0.80 eV by this rule, whose mean error was 0.50 eV (77% of the rises' mean size). 40% of those layers were of O, CO, Cl or F, and 75% on pure metals. A full layer can jam, since a step's products need their whole size in it, which can give a false lack of growth. Growth can be very sensitive to those sizes: making one residue 7% smaller cut one cycle's a hundredfold, and giving fragments that differ only in H their own sizes, in place of one, moved some onsets by over 200 K, in several functionals alike. The model also assumes that H crowds only H, that bare metal atoms crowd only each other, that a co-reactant's own O, N, halogen, Si, B, Al or Zn species crowd only each other (but for O beside a halide or oxide precursor), and that all the rest crowd each other. In DFT's layers those groups do crowd each other. The assumption stands in for a real layer's defects and for reactions on top of it, so the groups' amounts can add up to more than a real face holds. One further run has a single group."}, "checks_against_measurements": ["This model missed our pass mark against published processes (70% of each outcome right, and temperatures within 50 K, better than guessing their median and 75% in order). So did an earlier version, whose cases guided its changes. It ran at its own doses, on flat faces, and is fitted to no case, but wasn't built blind to any. Growth counted, self-limited or not, at any temperature that the paper tried, unless one foreign solid stayed favoured. The figures are rev-vdW-DF2's. Its new cases are too few for a pass. Of 6 processes that grew the metal, it grew it in 3, but all of those are just old cases with one more dose. In 6 that grew an oxide or a nitride, it grew no metal, but nothing else either. For 7 precursors, its temperatures of decomposition were a mean 219 K from the published ones (42% of the absolute temperature; +162 K with its sign), or 120 K (23%; +40 K) if their carbon can become graphite, against 85 K for guessing their median. Many of the published ones are only upper bounds, and one is disputed. On the old cases, which are no test of the changes, it grew the metal in 19 of the 24 that did (RPBE in 4, and rev-vdW-DF2 in 2 if every adsorbate crowds every other), and wrongly in 3 of the 11 that didn't. It was off by 78 K (16%; +58 K) in 18 lowest reported temperatures of growth, against 47 K for guessing, and by 267 K (50%; +255 K) in 8 of decomposition, or 126 K (24%; +37 K) with graphite, against 86 K. Temperatures outside 50 to 650 °C count as those ends, and without graphite 9 of the 15 precursors didn't decompose below 650 °C. Most of the processes that grew the metal burn the ligands of Ru, Rh or Ir, and none confirms the model's growth from a chloride, or of a silicide or an aluminide.", "Against the tabulated enthalpies of 26 whole reactions of 12 precursors (halides, carbonyls and RuO₄), for each molecule of precursor, the mean absolute error was 1.57 eV (47% of the mean size) in rev-vdW-DF2, 1.59 (47%) in r²SCAN+rVV10, 1.94 (57%) in optB88-vdW and 1.76 (52%) in RPBE. Every one was too far uphill in every method, so the methods' spread doesn't show this error. VASP repeated three of them in all but RPBE, and was a further 0.05 to 0.36 eV uphill (2% to 13% of the error). In rev-vdW-DF2, 93 differences between them of over 0.3 eV (5.1 on average) were 15% off, and 95% had the right sign. So rev-vdW-DF2 missed our pass mark (0.5 eV and 15%). For 3 that burn two precursors' ligands, the mean absolute error was 5.53 eV (8.9% of the mean size) in rev-vdW-DF2, 4.46 (7.1%) in r²SCAN+rVV10, 5.67 (9.1%) in optB88-vdW and 4.88 (7.8%) in RPBE. So rev-vdW-DF2 missed our pass mark (the same).", "Against 15 barriers of small molecules on Ru, Rh, Ir and NiAl, derived from measurements (three are those of functionals that match molecular beams, one of them RPBE), the mean absolute error was 0.41 eV (46% of the mean size) in rev-vdW-DF2, 0.50 (55%) in r²SCAN+rVV10, 0.35 (39%) in optB88-vdW and 0.16 (18%) in RPBE. On average rev-vdW-DF2 put the 7 from the gas 0.56 eV (77%) too low, the 5 splittings on the surface 0.29 eV (31%) too low and the 3 recombinations 0.28 eV (22%) too high. In rev-vdW-DF2, 29 differences between them of over 0.2 eV (0.87 on average) were 58% off, and 86% had the right sign. So rev-vdW-DF2 missed our pass mark (0.2 eV and 25%, with differences under 50% off and 85% right in sign). RPBE met it. Trends between faces are barely tested. No measured case had a halogen, a precursor or a large ligand, or was on Mo or a silicide.", "Against 9 binding energies of H, O and small molecules on Ru, Rh and Ir, derived from measurements, the mean absolute error was 0.33 eV (29% of the mean size) in rev-vdW-DF2, 0.49 (43%) in r²SCAN+rVV10, 0.33 (29%) in optB88-vdW and 0.29 (25%) in RPBE. In rev-vdW-DF2, all of them were too strong. RPBE's error is mostly that of NH₃ and two alkanes, which it binds too weakly or not at all. In rev-vdW-DF2, 7 differences between them of over 0.2 eV (0.61 on average) were 25% off, and 100% had the right sign. So rev-vdW-DF2 missed our pass mark (0.2 eV and 25%, with differences under 50% off and 85% right in sign). Trends between faces are barely tested. No measured case had a halogen, a precursor or a large ligand, or was on Mo or a compound."], "this_network": {"fragments": 63, "steps": {"with a saddle": 118, "with no saddle on their lowest proposed path": 3, "dropped, since a fragment of theirs falls apart by itself": 1, "left out for want of a value": 1}, "layers": 12, "left_out": ["RuOF4* + H* → RuOF3* + HF*"]}, "how_steps_are_given": "All are for the bare face, and count from reactants that lie apart, so crowding changes them. A rate is the constant times each reactant's coverage, and a landing's is for one site at its dose's pressure. The bonds and the prefactor are rev-vdW-DF2's, and the prefactor goes with the electronic barrier at 300 °C. The lists of fastest steps rank only scissions, chosen transfers and desorption, and not additions or most other reverse steps, which may be faster.", "cycle": {"simulation": "rev-vdW-DF2's at 375 °C", "outcome": "self-limited growth", "its last cycle's balance for each Ru atom, to two figures, without traces but with side reactions, which an endless supply of gas can make huge": "27 RuOF4(g) + 3.2e+06 HCOOH(g) → Ru(s) + 23 RuF4(g) + 3.4 RuOF3(g) + 2.9e+06 CO2(g) + 270000 CO(g) + 2.9e+06 H2(g) + 0.078 O2(g) + 270000 H2O(g) + 7.4 HF(g)", "doubt": "On a real face they may stay, or react in another way.", "route": "One closed route along that cycle's net flows, for one unit of Ru. Others run beside it, so its net reaction needn't be the balance.", "net": {"reaction": "RuOF4(g) + 3 HCOOH(g) → Ru(s) + 3 CO2(g) + H2O(g) + 4 HF(g)", "electronic energy, and free energy at 200, 300 and 400 °C with each gas at 1 bar, in eV": {"rev-vdW-DF2": [-4.68, -7.24, -7.74, -8.24], "r²SCAN+rVV10": [-4.66, -7.22, -7.72, -8.23], "optB88-vdW": [-4.47, -7.03, -7.53, -8.03], "RPBE": [-4.94, -7.5, -8.0, -8.51]}, "agreement": "The functionals agree on the sign at 300 °C, where they differ by up to 0.47 eV, or 6% of its mean size.", "by_other_methods": {"about": "Enthalpy at 298 K, partly from measurement. The gases and the solid's free atoms are in each method, in Gaussians, with rev-vdW-DF2's vibrations. The atoms condense by their elements' measured enthalpies of sublimation (CRC Handbook, 2000), and a compound forms from its elements in rev-vdW-DF2. It has no spin–orbit coupling, whose lowering of a heavy atom would put deposition further downhill. No rate or simulation uses it. Against the tabulated enthalpies of 12 reductions of gaseous halides and oxides by H₂, the mean absolute error was 0.46 eV (20% of the mean size) in ωB97M-V, 0.55 (23%) in ωB97M(2) and 0.35 (15%) in CCSD(T). So ωB97M-V missed our pass mark (0.5 eV and 15%). On the 26 reactions by which the slabs' methods were checked, the mean absolute error was 0.72 eV (21% of the mean size) in ωB97M-V, 0.85 (25%) in ωB97M(2) and 0.32 (9.4%) in CCSD(T). On the 3 that burn ligands, the mean absolute error was 1.68 eV (2.7% of the mean size) in ωB97M-V, 1.68 (2.7%) in ωB97M(2) and 0.32 (2.1%) in CCSD(T) (on the 1 that gave a value). No scored case had Rh or Ir.", "enthalpy_at_25_°C_eV": {"CCSD(T)": -6.89, "ωB97M-V": -6.81, "ωB97M(2)": -6.15}}}, "doses": [{"dose": "RuOF4", "sum": "RuOF4(g) → Ru(s) + 4 F* + O*", "steps": [{"step": "RuOF4(g) → RuOF4*", "rev-vdW-DF2": [-4.61, 0.0, 3.8, 3.7, 3.7], "r²SCAN+rVV10": [-5.4, 0.0, 3.8, 3.7, 3.7], "optB88-vdW": [-4.69, 0.0, 3.8, 3.7, 3.7], "RPBE": [-2.98, 0.0, 3.8, 3.7, 3.7]}, {"step": "RuOF4* → RuF4* + O*", "rev-vdW-DF2": [-0.75, 0.06, 12.2, 12.3, 12.3], "r²SCAN+rVV10": [-0.9, 0.02, 12.5, 12.6, 12.6], "optB88-vdW": [-0.83, 0.05, 12.3, 12.4, 12.4], "RPBE": [-0.64, 0.04, 12.3, 12.4, 12.5], "bonds_at_the_saddle": "Ru–O 2.46 Å", "log10_prefactor": 12.8}, {"step": "RuF4* → RuF3* + F*", "rev-vdW-DF2": [-0.51, 0.17, 10.8, 11.1, 11.4], "r²SCAN+rVV10": [-0.37, 0.31, 9.4, 9.9, 10.3], "optB88-vdW": [-0.41, 0.25, 10.0, 10.4, 10.8], "RPBE": [-0.64, 0.02, 12.4, 12.4, 12.5], "bonds_at_the_saddle": "Ru–F 2.14 Å", "log10_prefactor": 12.6}, {"step": "RuF3* → RuF2* + F*", "rev-vdW-DF2": [0.01, 0.43, 8.9, 9.7, 10.3], "r²SCAN+rVV10": [0.03, 0.49, 8.4, 9.3, 9.9], "optB88-vdW": [0.03, 0.44, 8.9, 9.7, 10.2], "RPBE": [-0.04, 0.34, 10.0, 10.6, 11.0], "bonds_at_the_saddle": "Ru–F 2.99 Å", "log10_prefactor": 13.6}, {"step": "RuF2* → RuF* + F*", "rev-vdW-DF2": [-0.41, 0.16, 11.4, 11.7, 11.9], "r²SCAN+rVV10": [-0.42, 0.18, 11.1, 11.5, 11.7], "optB88-vdW": [-0.41, 0.15, 11.5, 11.7, 11.9], "RPBE": [-0.38, 0.15, 11.5, 11.8, 12.0], "bonds_at_the_saddle": "Ru–F 2.54 Å", "log10_prefactor": 13.1}, {"step": "RuF* + O* → RuOF*", "rev-vdW-DF2": [0.8, 1.05, 1.9, 3.9, 5.2], "r²SCAN+rVV10": [0.9, 1.17, 0.6, 2.8, 4.3], "optB88-vdW": [0.78, 1.04, 2.0, 3.9, 5.3], "RPBE": [0.69, 1.01, 2.3, 4.2, 5.5], "bonds_at_the_saddle": "Ru–O 2.31 Å", "log10_prefactor": 13.1}, {"step": "RuOF* → RuO* + F*", "rev-vdW-DF2": [0.42, 0.83, 4.0, 5.5, 6.6], "r²SCAN+rVV10": [0.41, 0.77, 4.6, 6.0, 7.0], "optB88-vdW": [0.41, 0.82, 4.1, 5.6, 6.7], "RPBE": [0.38, 0.98, 2.4, 4.2, 5.5], "bonds_at_the_saddle": "Ru–F 3.05 Å", "log10_prefactor": 12.8}, {"step": "RuO* → Ru(s) + O*, as at a kink, with no saddle by assumption", "reaction_energy_eV": {"rev-vdW-DF2": -1.85, "r²SCAN+rVV10": -2.03, "optB88-vdW": -1.77, "RPBE": -1.39}}]}, {"dose": "HCOOH", "sum": "3 HCOOH(g) + 4 F* + O* → 3 CO2(g) + H2O(g) + 4 HF(g)", "steps": [{"step": "HCOOH(g) → HCOOH*", "times": "3", "rev-vdW-DF2": [-0.84, 0.0, 5.1, 5.0, 5.0], "r²SCAN+rVV10": [-1.02, 0.0, 5.1, 5.0, 5.0], "optB88-vdW": [-0.86, 0.0, 5.1, 5.0, 5.0], "RPBE": [-0.19, 0.0, 3.1, 2.9, 2.8]}, {"step": "HCOOH* + F* → HCOO* + HF*", "times": "2", "rev-vdW-DF2": [-0.28, 0.0, 13.0, 13.1, 13.1], "r²SCAN+rVV10": [-0.28, 0.0, 13.0, 13.1, 13.1], "optB88-vdW": [-0.28, 0.0, 13.0, 13.1, 13.1], "RPBE": [-0.28, 0.0, 13.0, 13.0, 12.9], "bonds_at_the_saddle": "O–H 1.18 Å, H–F 1.18 Å", "log10_prefactor": 13.1}, {"step": "HCOOH* + O* → HCOO* + OH*", "rev-vdW-DF2": [-0.34, 9.3, 10.0, 10.4], "r²SCAN+rVV10": [-0.42, 8.5, 9.3, 9.9], "optB88-vdW": [-0.36, 0.44, 9.4, 10.1, 10.6], "RPBE": [-0.19, 0.45, 9.4, 10.0, 10.5], "bonds_at_the_saddle": "O–H 1.23 Å, H–O 1.20 Å", "log10_prefactor": 14.0}, {"step": "HCOO* → CO2* + H*", "times": "3", "rev-vdW-DF2": [0.19, 0.72, 6.8, 7.8, 8.6], "r²SCAN+rVV10": [0.12, 0.65, 7.5, 8.4, 9.1], "optB88-vdW": [0.33, 0.85, 5.4, 6.7, 7.6], "RPBE": [0.35, 0.86, 5.3, 6.6, 7.6], "bonds_at_the_saddle": "C–H 1.45 Å", "log10_prefactor": 14.2}, {"step": "CO2* → CO2(g)", "times": "3", "rev-vdW-DF2": [0.5, 0.5, 10.9, 11.8, 12.4], "r²SCAN+rVV10": [0.74, 0.74, 8.3, 9.7, 10.6], "optB88-vdW": [0.45, 0.45, 11.4, 12.2, 12.8], "RPBE": [-0.37, 0.0, 13.0, 13.1, 13.1], "log10_prefactor": 16.2}, {"step": "OH* + H* → H2O*", "rev-vdW-DF2": [0.53, 1.34, -0.1, 2.3, 4.0], "r²SCAN+rVV10": [0.62, 1.49, -1.8, 0.9, 2.8], "optB88-vdW": [0.49, 1.33, 0.0, 2.4, 4.1], "RPBE": [0.28, 1.17, 1.7, 3.8, 5.3], "bonds_at_the_saddle": "O–H 1.45 Å", "log10_prefactor": 14.0}, {"step": "H2O* → H2O(g)", "rev-vdW-DF2": [0.61, 0.61, 9.0, 9.9, 10.6], "r²SCAN+rVV10": [0.74, 0.74, 7.6, 8.8, 9.6], "optB88-vdW": [0.61, 0.61, 9.0, 10.0, 10.6], "RPBE": [0.17, 0.17, 13.0, 13.1, 13.1], "log10_prefactor": 15.3}, {"step": "F* + H* → HF*", "times": "2", "rev-vdW-DF2": [0.79, 1.14, 1.8, 3.9, 5.3], "r²SCAN+rVV10": [0.95, 1.31, 0.1, 2.4, 4.1], "optB88-vdW": [0.78, 1.16, 1.6, 3.7, 5.2], "RPBE": [0.57, 1.05, 2.9, 4.7, 6.1], "bonds_at_the_saddle": "F–H 1.29 Å", "log10_prefactor": 13.9}, {"step": "HF* → HF(g)", "times": "4", "rev-vdW-DF2": [0.22, 0.22, 11.9, 12.2, 12.3], "r²SCAN+rVV10": [0.33, 0.33, 10.7, 11.2, 11.5], "optB88-vdW": [0.23, 0.23, 11.7, 12.0, 12.2], "RPBE": [-0.04, 0.0, 13.0, 13.1, 13.1], "log10_prefactor": 14.1}]}]}, "competing_reactions": {"fastest_steps_of_each_reactant_and_ligand": {"RuOF4*": [{"step": "RuOF4* → RuF4* + O*", "values": "as above"}, {"step": "RuOF4* → RuOF3* + F*", "rev-vdW-DF2": [-0.41, 0.25, 10.8, 11.2, 11.5], "r²SCAN+rVV10": [-0.43, 0.31, 10.1, 10.7, 11.1], "optB88-vdW": [-0.43, 0.24, 10.8, 11.3, 11.6], "RPBE": [-0.56, 0.14, 11.9, 12.2, 12.4], "bonds_at_the_saddle": "Ru–F 2.35 Å", "log10_prefactor": 13.4}, {"step": "RuOF4* → RuOF4(g)", "rev-vdW-DF2": [4.61, 4.61, -31.1, -22.7, -16.8], "r²SCAN+rVV10": [5.4, 5.4, -39.6, -29.7, -22.7], "optB88-vdW": [4.69, 4.69, -32.0, -23.4, -17.4], "RPBE": [2.98, 2.98, -13.8, -8.4, -4.6], "log10_prefactor": 17.8}], "HCOOH*": [{"step": "HCOOH* + F* → HCOO* + HF*", "values": "as above"}, {"step": "HCOOH* → HCOO* + H*", "rev-vdW-DF2": [-1.07, 0.31, 11.7, 12.0, 12.2], "r²SCAN+rVV10": [-1.23, 0.32, 11.6, 11.9, 12.1], "optB88-vdW": [-1.06, 0.33, 11.6, 11.9, 12.1], "RPBE": [-0.86, 0.39, 10.9, 11.4, 11.7], "bonds_at_the_saddle": "O–H 1.45 Å", "log10_prefactor": 14.7}, {"step": "HCOOH* → COOH* + H*", "rev-vdW-DF2": [-0.73, 0.22, 10.9, 11.1, 11.2], "r²SCAN+rVV10": [-0.86, 0.06, 12.6, 12.6, 12.5], "optB88-vdW": [-0.64, 0.34, 9.6, 10.1, 10.4], "RPBE": [-0.55, 0.55, 7.4, 8.3, 8.8], "bonds_at_the_saddle": "C–H 1.35 Å", "log10_prefactor": 13.1}, {"step": "HCOOH* → HCOOH(g)", "rev-vdW-DF2": [0.84, 0.84, 8.0, 9.4, 10.4], "r²SCAN+rVV10": [1.02, 1.02, 6.1, 7.8, 9.0], "optB88-vdW": [0.86, 0.86, 7.7, 9.2, 10.2], "RPBE": [0.19, 0.19, 13.0, 13.1, 13.1], "log10_prefactor": 16.8}]}, "the_precursor_alone": {"gases_given_off_less_taken_up_per_nm2": {"RuOF4(g)": -13, "RuF4(g)": 11, "RuOF3(g)": 1.0, "O2(g)": 0.063}, "left_on_each_nm2": {"O*": 12, "F*": 4.1}, "doubt": "On a real face they may stay, or react in another way.", "one_of_its_routes": "RuOF4(g) → RuF4(g) + O*", "steps": [{"step": "RuOF4(g) → RuOF4*", "values": "as above"}, {"step": "RuOF4* → RuF4* + O*", "values": "as above"}, {"step": "RuF4* → RuF4(g)", "rev-vdW-DF2": [4.07, 4.07, -24.4, -17.0, -11.8], "r²SCAN+rVV10": [4.28, 4.28, -26.6, -18.8, -13.4], "optB88-vdW": [4.19, 4.19, -25.6, -18.0, -12.7], "RPBE": [2.42, 2.42, -6.8, -2.5, 0.6], "log10_prefactor": 18.8}]}, "by_thermodynamics": {"about": "Each reactant's most favourable overall reaction by itself or with the film, whatever its rate, among the calculated solids and this network's gases, by rev-vdW-DF2's free energy at 300 °C.", "RuOF4": {"reaction": "1/2 Ru(s) + RuOF4(g) → 1/2 RuO2(s) + RuF4(g)", "electronic energy, and free energy at 200, 300 and 400 °C with each gas at 1 bar, in eV": {"rev-vdW-DF2": [0.01, -0.09, -0.11, -0.13], "r²SCAN+rVV10": [-0.68, -0.78, -0.8, -0.82], "optB88-vdW": [-0.16, -0.26, -0.28, -0.3], "RPBE": [0.09, -0.01, -0.03, -0.05]}, "agreement": "The functionals agree on the sign at 300 °C, where they differ by up to 0.77 eV, or 252% of its mean size."}, "HCOOH": {"reaction": "HCOOH(g) → 3/4 CO2(g) + 1/4 CH4(g) + 1/2 H2O(g)", "electronic energy, and free energy at 200, 300 and 400 °C with each gas at 1 bar, in eV": {"rev-vdW-DF2": [-0.48, -0.78, -0.84, -0.9], "r²SCAN+rVV10": [-0.51, -0.81, -0.87, -0.93], "optB88-vdW": [-0.5, -0.8, -0.86, -0.92], "RPBE": [-0.62, -0.92, -0.98, -1.04]}, "agreement": "The functionals agree on the sign at 300 °C, where they differ by up to 0.14 eV, or 16% of its mean size."}}, "decomposition_in_the_gas": {"method": "Single points in Gaussian bases in our DFT code, on PBE0-D3(BJ) structures, for the single steps that a search with the learned potential OrbMol-v2 found likeliest. Saddles have transition-state theory's rates, and bonds that break without one a ceiling, from rejoining at every collision. The rates are for 10 Pa of the vapour in 100 Pa of N2, and are forward ones alone, so less is lost where the products rejoin. Surfaces, chains and routes of several steps aren't counted, and can be far faster. Against 5 measured rates of silanes' and aluminium alkyls' eliminations at high pressure, the rates were off by a mean factor of 18.1 in ωB97M-V, 19.8 in PBE0-D3(BJ) and 86.0 in r²SCAN-D4. As free-energy barriers, in ωB97M-V, 8 differences between them of over 0.2 eV (0.68 on average) were 29% off, and 100% had the right sign. So ωB97M-V missed our pass mark (tenfold, with differences under 50% off and 85% right in sign). No transition metal's rate was checked, nor the slowing at low pressure. These rates aren't in the simulation.", "RuOF4": {"fastest_at_400_°C": "RuOF4 → RuOF3 + F", "log10 of a ceiling on the calculated channels' forward rate per second at 200, 300 and 400 °C": {"ωB97M-V": [-12.8, -8.1, -4.8], "PBE0-D3(BJ)": [-13.3, -8.5, -5.2], "r²SCAN-D4": [-17.9, -12.1, -8.2], "ωB97M(2)": [-15.1, -9.9, -6.4], "CCSD(T)": [-14.0, -9.0, -5.7]}}, "HCOOH": {"fastest_at_400_°C": "HCOOH → H2O + CO", "log10 of the calculated channels' forward rate per second at 200, 300 and 400 °C": {"ωB97M-V": [-18.4, -13.1, -9.4], "PBE0-D3(BJ)": [-18.0, -12.8, -9.1], "r²SCAN-D4": [-16.7, -11.7, -8.2], "ωB97M(2)": [-18.3, -13.0, -9.3], "CCSD(T)": [-18.4, -13.1, -9.3]}}}}, "simulated_growth": {"about": "Simulated every 25 °C. Growth is the metal's atoms a nm² in the last cycle, and counts from 0.15. It's unlimited, as in chemical vapour deposition, if it's over 30 or if a dose of the precursor by itself still deposits over a quarter as much after 200 to 1,900 s of it, on the shared steps, which lack any traps or routes that this cycle's add. That deposit may then still be changing, by tenfold or more. What one reactant deposits otherwise is named at about that share, and etching is a net loss of the metal. Such rates assume an endless supply of gas. Self-limited growth needn't be saturated, since the cycle may clear the residues that stop a reactant by itself. A window is where growth is self-limited, the metal's share of the deposit is within 9 at.% of the film's, the precursor doesn't go on depositing with its residues, and no foreign solid is named. One is named only if it's favoured at the end of every dose (in unlimited growth, of the precursor's), among the elements and the incomplete set of compounds, nearly all binary, that were calculated. The face also has to hold over one atom a nm² of each of its foreign elements, even if only in whole ligands, so a solid may be favoured within a window too. Of several, the one that gains most for each of its atoms is named, though another may be more stable. Where the cycles swing, and no solid passes that test in all of them, one that passes it in over half of them is named. All four functionals put every checked deposition from a halide, a carbonyl or RuO4 too far uphill, by about half of its enthalpy's mean size, so a lack of growth, or etching, may be false even where they agree.", "doubt": "RuF4 (which is assumed to be as volatile as RhF4) or RuOF3 (which is assumed to be as volatile as MoOF3) leaves as fast as its vapour pressure in the model allows at 100 °C in rev-vdW-DF2; 150 to 200 °C in r²SCAN+rVV10; 125 to 200 °C in optB88-vdW. That rate is an upper bound, and the pressure can be several powers of ten off, so any etching, onset or end of growth there is unsure. At 150 °C in optB88-vdW the cycles don't settle, but swing, and their mean is given. Such swings need the model's uniform layer, and may not be real.", "rev-vdW-DF2": {"outcomes": {"50 to 325 °C": "no growth of Ru, with solid RuO2 favoured", "350 to 625 °C": "self-limited growth", "650 °C": "etching"}, "°C": [100, 150, 200, 250, 300], "Ru in a cycle": [0, 0, 0, 0, 0], "Ru from the precursor alone": [0, 0, 0, 0, 0, 0, 0]}, "r²SCAN+rVV10": {"outcomes": {"50 to 75 °C": "no growth of Ru", "100 to 150 °C": "no growth of Ru, with solid RuO2 favoured", "175 to 200 °C": "no growth of Ru", "225 to 400 °C": "no growth of Ru, with solid RuO2 favoured", "425 to 600 °C": "no growth of Ru", "625 to 650 °C": "etching"}, "°C": [100, 150, 200, 250, 300], "Ru in a cycle": [0, 0, 0, 0, 0, 0, 0], "Ru from the precursor alone": [0, 0, 0, 0, 0, 0, 0], "at_400_°C_where_the_cycles_give_no_growth": {"left_on_each_nm2": {"O*": 15}, "most_limiting_step": "HCOOH* + O* → HCOO* + OH*, in the dose and purge of HCOOH. Its barrier on the bare face is 0.54 eV. Made ten times faster both ways, it raises the growth a few cycles later from -2.5e-07 to 0.12, the most of 32 tried that pile up no residue. Over the last 20 of 200 more cycles the mean growth is 0.12 with that haste, and -2.5e-07 without."}}, "optB88-vdW": {"outcomes": {"50 to 125 °C": "no growth of Ru, with solid RuO2 favoured", "150 °C": "self-limited growth, with solid RuO2 favoured", "175 °C": "self-limited growth", "200 to 325 °C": "no growth of Ru", "350 to 600 °C": "self-limited growth", "625 to 650 °C": "etching"}, "°C": [100, 150, 200, 250, 300], "Ru in a cycle": [0, 0.31, 0, 0], "Ru from the precursor alone": [0, 0, 0, 0, 0, 0, 0], "where_the_layer_swings_from_cycle_to_cycle_so_that_the_last_ones'_mean_is_given": "150 °C", "at_125_°C_where_the_cycles_give_no_growth": {"left_on_each_nm2": {"O*": 3.7, "RuOF3*": 1.6, "RuOF4*": 1.2, "RuOF2*": 0.14}, "most_limiting_step": "The face is still slowly filling with O, of which the doses remove less than they bring."}}, "RPBE": {"outcomes": {"50 to 250 °C": "no growth of Ru, with solid RuO2 favoured", "275 to 325 °C": "no growth of Ru", "350 to 650 °C": "etching"}, "°C": [100, 150, 200, 250, 300], "Ru in a cycle": [0, 0, 0, 0, -0.1, -1.2, -1.6], "Ru from the precursor alone": [0, 0, 0, 0, 0, -0.017, -1.6], "at_325_°C_where_the_cycles_give_no_growth": {"left_on_each_nm2": {"O*": 9.6}}}, "rev-vdW-DF2, if every adsorbate crowds every other": {"50 to 325 °C": "no growth of Ru, with solid RuO2 favoured", "350 to 625 °C": "self-limited growth", "650 °C": "etching"}, "rev-vdW-DF2, if a metal atom can join or leave the film with one halogen, as at a kink": {"50 °C": "no growth of Ru, with solid RuO2 favoured", "75 to 125 °C": "self-limited growth", "150 to 200 °C": "no growth of Ru, with solid RuO2 favoured", "225 to 425 °C": "self-limited growth", "450 °C": "no growth of Ru", "475 to 650 °C": "etching"}}, "one_simulated_cycle": {"about": "Only the largest amounts are given.", "doses": [{"dose": "RuOF4", "gases_given_off_less_taken_up": {"RuOF4(g)": -9.1, "RuF4(g)": 7.7, "RuOF3(g)": 1.1, "O2(g)": 0.027}, "left_after_its_purge": {"O*": 13, "F*": 2.5}}, {"dose": "HCOOH", "gases_given_off_less_taken_up": {"HCOOH(g)": -1100000, "CO2(g)": 990000, "H2(g)": 990000, "H2O(g)": 91000, "CO(g)": 91000, "HF(g)": 2.5}, "left_after_its_purge": {"O*": 5.2}}]}, "simulated_window_up_to_400_°C": {"r²SCAN+rVV10": "none", "RPBE": "none", "caveat": "Within rev-vdW-DF2's window, a long dose of the precursor by itself favours solid RuO2. It might go on decomposing on that solid, which the model can't show, so a real window may end far lower.", "solids_within_a_cycle": "The model keeps such atoms on top, for another dose to remove, so a real film may be less pure, or that solid.", "self-limited growth, without the window's other conditions": {"r²SCAN+rVV10": "none", "RPBE": "none"}}}